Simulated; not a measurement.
{"formula": "La2AuO4", "space_group": "I4/mmm", "property": "plasma frequency and Fermi velocity", "method": {"name": "r²SCAN", "program": "The DFT code and BoltzTraP2 26.3.1", "known_error": "In our tests on 28 metals, its plasma frequencies missed the measured ones by 13% in the median and were mostly too high, most of all in the magnets Fe and FeSn, at 1.7 and 2.6 times the measured."}, "notes": ["BoltzTraP2 interpolated the bands from 525 irreducible k-points. The sums over the Fermi surface are at 300 K, without spin–orbit coupling. The plasma frequency is Drude's, unscreened. All electrons are taken to have one mean free path λ, which isn't calculated. Correlations that make electrons heavier are left out."], "caution": "Some of these results are doubtful; see the notes after them.", "values": {"plasma_frequency_eV": 3.91, "rms_fermi_velocity_1e5_m_per_s": 12.2, "resistivity_times_mean_free_path_1e-16_ohm_m2": 39.1, "lowest_plasma_frequency_eV": 0.02, "highest_plasma_frequency_eV": 4.79, "resistivity_times_mean_free_path_along_best_axis_1e-16_ohm_m2": 26.1, "resistivity_times_mean_free_path_along_worst_axis_1e-16_ohm_m2": null}, "structure": {"cell": {"a": 4.173, "c": 12.402}, "sites": [["La", "4e", 0, 0, 0.3476], ["Au", "2a", 0, 0, 0], ["O", "4c", 0, 0.5, 0], ["O", "4d", 0, 0.5, 0.25]], "relaxed_in": "r²SCAN", "starting_structure": "a calculated one from the Alexandria database"}, "ground_state": {"method": "r²SCAN", "program": "dft", "energy_above_hull_meV_per_atom": 93, "magnetic_order": "none"}, "notes_on_the_results": {"notes": ["The plasma frequency is 4.79 eV in the ab plane and 0.02 along c, with a root mean square of 3.91. On their own k-mesh, these sums have 0.060 states per eV and atom at the Fermi level.", "The resistivity times λ is 26.1 × 10⁻¹⁶ Ω m² in the ab plane and over 100000 along c, with a harmonic mean of 39.1. A product of over 999 isn't given as a value, since it is only rough, and the k-mesh's noise can make it far too low.", "A plasma frequency under 0.2 eV may be mostly the k-mesh's noise."]}, "run_times": {"this_property": ["r²SCAN single point with band energies, 2 runs (7 atoms, 400 k-points): 13 s (bands at 87 k-points) and 18 s (bands at 180 k-points) on 4 vCPUs (Intel Xeon).", "r²SCAN single point with band energies, 3 runs (7 atoms, 400 k-points): from 5 s (bands at 320 k-points) to 9 s (bands at 525 k-points) on 16 vCPUs (Intel Xeon), summing to 22 s.", "BoltzTraP2, band interpolation and Boltzmann transport, 3 runs (7 atoms, 1 band): from 3 s (87 irreducible k-points) to 4 s (525 irreducible k-points) on 4 vCPUs (AMD EPYC), summing to 10 s.", "Together these used 8.6 vCPU-minutes."]}}